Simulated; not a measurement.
{"formula": "Zr4AuGa3", "space_group": "Pmm2", "property": "Mössbauer parameters", "of": {"nucleus": "197Au"}, "method": {"name": "r²SCAN", "program": "dft", "known_error": "Those of linear gold(I) were 11 to 38% too small, and those of square-planar gold(III) up to 1.9 mm/s off, most of all where the measured one is near zero."}, "notes": ["Spin–orbit coupling is left out, which can move the gradients at and beside Au. In our tests it moved some heavy elements' by next to nothing, and Bi's in Bi₂Se₃ by over half.", "The line was fitted to shifts from −1.47 to +2.45 mm/s, so one outside that range may be further off."], "values": {"sites": {"Au": {"isomer_shift_mm_per_s": null, "quadrupole_splitting_mm_per_s": -1.51, "Vzz_1e21_V_per_m2": -14.1, "asymmetry": 0.23, "Vzz_axis": "along c (towards a neighbouring Zr)"}}}, "structure": {"cell": {"a": 3.89, "b": 3.895, "c": 10.377}, "sites": [["Zr", "1a", 0, 0, 0], ["Zr", "1b", 0, 0.5, 0.2812], ["Zr", "1c", 0.5, 0, 0.4893], ["Zr", "1d", 0.5, 0.5, 0.7866], ["Au", "1a", 0, 0, 0.7202], ["Ga", "1b", 0, 0.5, 0.5509], ["Ga", "1c", 0.5, 0, 0.2181], ["Ga", "1d", 0.5, 0.5, 0.0582]], "relaxed_in": "r²SCAN", "starting_structure": "a calculated one from the Alexandria database"}, "ground_state": {"method": "r²SCAN", "program": "dft", "energy_above_hull_meV_per_atom": 47, "magnetic_order": "none"}, "notes_on_the_results": {"notes": ["The parameters are for atoms at rest. Velocities are for the γ ray of 77.3 keV. The splitting has the sign of eQVzz, for the ground level's tabulated quadrupole moment Q of +547 mb (Stone, IAEA, INDC(NDS)-0833, 2021).", "At Au the isomer shift comes out as +6.46 mm/s.", "By Löwdin's projections in the DFT code, Au's d orbitals hold 9.43 electrons, and dxy + dx²−y² − (dxz + dyz)/2 − dz² is +0.02, with z along the axis of Vzz. These counts move charge from anions to cations, so they compare only between sites with like neighbours, and to about 0.03 electron. A positive imbalance makes Vzz more positive, but uneven p orbitals, which aren't counted, often outweigh it.", "The isomer shift is against a source in Pt, from the density at the nucleus by a straight line that is fitted to the measured shifts of 12 sites. It misses those by nearly a fifth of their range, so the shift isn't given as a value."]}, "run_times": {"this_property": ["r²SCAN single point with electric field gradients (8 atoms, 2,496 k-points): 2.8 min on 4 vCPUs (Intel Xeon).", "r²SCAN single point with electric field gradients on a coarser k-mesh as a check (8 atoms, 1,152 k-points): 51 s on 4 vCPUs (Intel Xeon).", "r²SCAN single point (8 atoms, 616 k-points): 49 s on 4 vCPUs (AMD EPYC).", "Together these used 18 vCPU-minutes."]}}